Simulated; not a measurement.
{"formula": "Sr2N", "space_group": "R-3m", "property": "a calculation that gave no result", "of": {"calculation": "a search for hops corrected by DFT", "settings": {"ion": "Sr", "by": "interstitial", "directions": 3}}, "method": {"name": "a search for hops corrected by DFT, for the crystal as relaxed in r²SCAN+rVV10", "program": "UPET 0.3.1, and the DFT code"}, "structure": {"cell": {"a": 3.818, "c": 20.894}, "sites": [["Sr", "6c", 0, 0, 0.2681], ["N", "3a", 0, 0, 0]], "relaxed_in": "r²SCAN+rVV10", "starting_structure": "a calculated one from the Materials Project"}, "ground_state": {"method": "r²SCAN+rVV10", "program": "dft", "energy_above_hull_meV_per_atom": 0, "magnetic_order": "none"}, "notes_on_the_results": {"notes": ["No barrier is given for interstitial Sr in all three directions, since DFT didn't settle the saddle in 10 steps from the learned potential's structure. The search ran in the learned potential PET-MAD, in a supercell of 48 atoms that repeats every 11.2 Å, with the crystal's lattice held. The interstitial is neutral, since the crystal is a metal. As the potential relaxes it in this supercell, without DFT, the interstitial can rest in several forms. Form A is at (0.00, 0.00, 0.15), with 1 N at 2.41 Å and 4 Sr at 3.09 to 3.16 Å. Form B, which is 0.54 eV higher, is at (0.33, 0.67, 0.09), with 3 N at 2.59 Å and 4 Sr at 2.79 to 3.16 Å. Energies are counted from the interstitial's lowest form, and the potential's values, in the same supercell, are in brackets. Those values, all of the potential's other figures below and the lengths of the hops come from structures that the potential relaxed and DFT didn't. The interstitial's hops calculated in r²SCAN+rVV10 are one from form A to form B, of 2.46 Å, with its saddle at 0.56 eV (0.61); one from form A to form A, of 2.30 Å, at 0.68 eV (0.50); one from form A to form B, in which 2 atoms move together, by 3.24 and 2.75 Å, at 1.19 eV (0.72). DFT's steps broke off before they had settled the saddle at 1.19 eV, so that energy is only the last step's, and is no result. The potential's own energies, on structures that it relaxed and DFT didn't, give 0.72 eV in this supercell. DFT has no energy for the saddle that limits the path, so none of its figures counts as a value. In the supercell the potential has 0.61 eV for the saddle that limits its own easiest path, and on the same structures, with no atom moved, a second potential, PET-OMat, has 0.71 eV."]}, "run_times": {"this_calculation": ["The learned potential PET-MAD, relaxations and nudged elastic bands for an interstitial's hops, then single points of the smaller cell in PET-OMat (49 atoms, at least 20 paths, minima and saddles relaxed again with 193 atoms): 40 min on 16 vCPUs (AMD EPYC).", "The learned potential PET-MAD, finite-difference Hessian to precondition DFT's steps, 4 runs (49 atoms): 26 to 51 s each on 4 vCPUs, summing to 2.3 min.", "r²SCAN+rVV10 single point, 2 runs (49 atoms, 50 k-points): 82 s to 1.9 min each on 16 vCPUs (AMD EPYC).", "r²SCAN+rVV10 single point, 16 runs (49 atoms, 50 k-points): 50 to 92 s each on 16 vCPUs (AMD EPYC), summing to 20 min.", "Together these used 17 vCPU-hours."]}}